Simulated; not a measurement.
{"formula": "NdGeBO5", "space_group": "P2_1/c", "property": "infrared spectrum", "method": {"name": "r²SCAN, from the harmonic vibrations at Γ and the Born charges", "program": "our DFT code", "known_error": "In our tests of r²SCAN on 200 measured infrared and Raman lines of 41 crystals, half of the frequencies were within 1.6% and nine in ten within 7%, soft ones worst, but no intensity was compared with a measurement; none of those tests used our PAW files with 4f in the core."}, "notes": ["By symmetry, the optical modes are 24Ag + 24Bg, seen in Raman spectra alone; and 23Au + 22Bu, seen in infrared spectra alone.", "Only a few kinds of bond are examined in naming a mode's motion, so it may also stretch others.", "The lines are at their harmonic, transverse frequencies. Stability away from Γ wasn't calculated. Intensities are areas, averaged over directions and for a mole of the formula as it's written. A relative one has the largest as 100, and is null where symmetry forbids the line. Brackets give the direction of the field that is absorbed. Only the main shares of the kinetic energy are given.", "The remaining notes are on the crystal's structure and ground state.", "Nd is calculated as trivalent, with its 4f electrons held in the core, so their moment and levels are left out. Its PAW file is pslibrary's, regenerated with an added f projector that was set by agreement with VASP.", "The gap in r²SCAN is usually too narrow, but the 4f levels that are left out, above all Pr's and Tb's, can really lie inside a wide gap, and make the real one narrower still."], "structure": {"cell": {"a": 4.974, "b": 7.616, "c": 10.059, "beta": 91.95}, "sites": [["Nd", "4e", 0.0057, 0.1085, 0.18], ["Ge", "4e", 0.4728, 0.7342, 0.5757], ["B", "4e", 0.4553, 0.0963, 0.6689], ["O", "4e", 0.2239, 0.5892, 0.528], ["O", "4e", 0.266, 0.6048, 0.8113], ["O", "4e", 0.2985, 0.1596, 0.7963], ["O", "4e", 0.3323, 0.5794, 0.1495], ["O", "4e", 0.3386, 0.2142, 0.5637]], "relaxed_in": "r²SCAN", "starting_structure": "a measured one from the Crystallography Open Database"}, "values": {"infrared_active_lines": 45, "strongest_line_cm-1": 1112, "its_intensity_km_per_mol": 1197, "total_intensity_km_per_mol": 6542, "highest_polar_longitudinal_frequency_cm-1": 1208, "lines": [{"frequency_cm-1": 87, "symmetry": "Ag", "relative_intensity": null, "raman_active": true, "kinetic_energy": "Nd 73%"}, {"frequency_cm-1": 100, "symmetry": "Bg", "relative_intensity": null, "raman_active": true, "kinetic_energy": "Nd 61%, O 22%"}, {"frequency_cm-1": 114, "symmetry": "Ag", "relative_intensity": null, "raman_active": true, "kinetic_energy": "Nd 84%"}, {"frequency_cm-1": 116, "symmetry": "Au (∥ b)", "relative_intensity": 0, "raman_active": false, "kinetic_energy": "Nd 82%"}, {"frequency_cm-1": 120, "symmetry": "Au (∥ b)", "relative_intensity": 1, "raman_active": false, "kinetic_energy": "Nd 84%"}, {"frequency_cm-1": 125, "symmetry": "Ag", "relative_intensity": null, "raman_active": true, "kinetic_energy": "Nd 69%, Ge 20%"}, {"frequency_cm-1": 130, "symmetry": "Bu (⊥ b)", "relative_intensity": 0, "raman_active": false, "kinetic_energy": "Nd 42%, Ge 29%, O 27%"}, {"frequency_cm-1": 132, "symmetry": "Ag", "relative_intensity": null, "raman_active": true, "kinetic_energy": "O 44%, Ge 41%"}, {"frequency_cm-1": 136, "symmetry": "Bg", "relative_intensity": null, "raman_active": true, "kinetic_energy": "Nd 75%, O 17%"}, {"frequency_cm-1": 146, "symmetry": "Bu (⊥ b)", "relative_intensity": 2, "raman_active": false, "kinetic_energy": "O 54%, Nd 30%"}, {"frequency_cm-1": 149, "symmetry": "Bg", "relative_intensity": null, "raman_active": true, "kinetic_energy": "O 49%, Ge 30%, Nd 19%"}, {"frequency_cm-1": 152, "symmetry": "Bg", "relative_intensity": null, "raman_active": true, "kinetic_energy": "O 53%, Nd 32%"}, {"frequency_cm-1": 153, "symmetry": "Au (∥ b)", "relative_intensity": 2, "raman_active": false, "kinetic_energy": "Nd 37%, Ge 34%, O 26%"}, {"frequency_cm-1": 164, "symmetry": "Bg", "relative_intensity": null, "raman_active": true, "kinetic_energy": "Nd 61%, O 18%, Ge 18%"}, {"frequency_cm-1": 171, "symmetry": "Au (∥ b)", "relative_intensity": 0, "raman_active": false, "kinetic_energy": "O 42%, Ge 41%"}, {"frequency_cm-1": 175, "symmetry": "Ag", "relative_intensity": null, "raman_active": true, "kinetic_energy": "Ge 61%, O 27%"}, {"frequency_cm-1": 189, "symmetry": "Bu (⊥ b)", "relative_intensity": 4, "raman_active": false, "kinetic_energy": "Ge 34%, O 32%, Nd 31%"}, {"frequency_cm-1": 197, "symmetry": "Bu (⊥ b)", "relative_intensity": 15, "raman_active": false, "kinetic_energy": "O 54%, Nd 31%"}, {"frequency_cm-1": 201, "symmetry": "Ag", "relative_intensity": null, "raman_active": true, "kinetic_energy": "O 56%, Nd 27%, Ge 15%"}, {"frequency_cm-1": 201, "symmetry": "Au (∥ b)", "relative_intensity": 5, "raman_active": false, "kinetic_energy": "O 70%"}, {"frequency_cm-1": 209, "symmetry": "Bu (⊥ b)", "relative_intensity": 9, "raman_active": false, "kinetic_energy": "Nd 55%, O 33%"}, {"frequency_cm-1": 214, "symmetry": "Au (∥ b)", "relative_intensity": 8, "raman_active": false, "kinetic_energy": "O 75%"}, {"frequency_cm-1": 214, "symmetry": "Bg", "relative_intensity": null, "raman_active": true, "kinetic_energy": "O 67%, Ge 24%"}, {"frequency_cm-1": 222, "symmetry": "Ag", "relative_intensity": null, "raman_active": true, "kinetic_energy": "O 81%"}, {"frequency_cm-1": 229, "symmetry": "Bg", "relative_intensity": null, "raman_active": true, "kinetic_energy": "O 39%, Ge 33%, Nd 24%"}, {"frequency_cm-1": 230, "symmetry": "Au (∥ b)", "relative_intensity": 0, "raman_active": false, "kinetic_energy": "O 69%, Ge 17%"}, {"frequency_cm-1": 243, "symmetry": "Ag", "relative_intensity": null, "raman_active": true, "kinetic_energy": "O 79%"}, {"frequency_cm-1": 247, "symmetry": "Ag", "relative_intensity": null, "raman_active": true, "kinetic_energy": "O 67%, Ge 22%"}, {"frequency_cm-1": 250, "symmetry": "Bu (⊥ b)", "relative_intensity": 23, "raman_active": false, "kinetic_energy": "O 78%, Ge 16%"}, {"frequency_cm-1": 264, "symmetry": "Au (∥ b)", "relative_intensity": 0, "raman_active": false, "kinetic_energy": "O 67%, Ge 30%"}, {"frequency_cm-1": 266, "symmetry": "Bu (⊥ b)", "relative_intensity": 0, "raman_active": false, "kinetic_energy": "O 77%, Ge 16%"}, {"frequency_cm-1": 267, "symmetry": "Ag", "relative_intensity": null, "raman_active": true, "kinetic_energy": "O 73%, Ge 17%"}, {"frequency_cm-1": 273, "symmetry": "Bg", "relative_intensity": null, "raman_active": true, "kinetic_energy": "O 47%, Ge 42%"}, {"frequency_cm-1": 288, "symmetry": "Bg", "relative_intensity": null, "raman_active": true, "kinetic_energy": "O 66%, Ge 27%"}, {"frequency_cm-1": 294, "symmetry": "Au (∥ b)", "relative_intensity": 18, "raman_active": false, "kinetic_energy": "O 78%"}, {"frequency_cm-1": 305, "symmetry": "Bu (⊥ b)", "relative_intensity": 4, "raman_active": false, "kinetic_energy": "O 50%, Ge 39%"}, {"frequency_cm-1": 311, "symmetry": "Au (∥ b)", "relative_intensity": 1, "raman_active": false, "kinetic_energy": "O 70%, Ge 26%"}, {"frequency_cm-1": 322, "symmetry": "Ag", "relative_intensity": null, "raman_active": true, "kinetic_energy": "O 76%, Ge 15%"}, {"frequency_cm-1": 323, "symmetry": "Bg", "relative_intensity": null, "raman_active": true, "kinetic_energy": "O 60%, Ge 35%"}, {"frequency_cm-1": 332, "symmetry": "Bg", "relative_intensity": null, "raman_active": true, "kinetic_energy": "O 80%"}, {"frequency_cm-1": 341, "symmetry": "Bu (⊥ b)", "relative_intensity": 16, "raman_active": false, "kinetic_energy": "O 71%, Ge 20%"}, {"frequency_cm-1": 370, "symmetry": "Bu (⊥ b)", "relative_intensity": 7, "raman_active": false, "kinetic_energy": "O 92%"}, {"frequency_cm-1": 389, "symmetry": "Ag", "relative_intensity": null, "raman_active": true, "kinetic_energy": "O 91%"}, {"frequency_cm-1": 391, "symmetry": "Au (∥ b)", "relative_intensity": 3, "raman_active": false, "kinetic_energy": "O 89%"}, {"frequency_cm-1": 398, "symmetry": "Bg", "relative_intensity": null, "raman_active": true, "kinetic_energy": "O 96%"}, {"frequency_cm-1": 412, "symmetry": "Au (∥ b)", "relative_intensity": 17, "raman_active": false, "kinetic_energy": "O 86%"}, {"frequency_cm-1": 414, "symmetry": "Ag", "relative_intensity": null, "raman_active": true, "kinetic_energy": "O 81%, Ge 17%"}, {"frequency_cm-1": 420, "symmetry": "Bu (⊥ b)", "relative_intensity": 17, "raman_active": false, "kinetic_energy": "O 87%"}, {"frequency_cm-1": 423, "symmetry": "Bg", "relative_intensity": null, "raman_active": true, "kinetic_energy": "O 86%"}, {"frequency_cm-1": 435, "symmetry": "Ag", "relative_intensity": null, "raman_active": true, "kinetic_energy": "O 93%"}, {"frequency_cm-1": 438, "symmetry": "Bg", "relative_intensity": null, "raman_active": true, "kinetic_energy": "O 92%"}, {"frequency_cm-1": 467, "symmetry": "Bu (⊥ b)", "relative_intensity": 27, "raman_active": false, "kinetic_energy": "O 91%"}, {"frequency_cm-1": 495, "symmetry": "Bu (⊥ b)", "relative_intensity": 5, "raman_active": false, "kinetic_energy": "O 91%"}, {"frequency_cm-1": 495, "symmetry": "Au (∥ b)", "relative_intensity": 2, "raman_active": false, "kinetic_energy": "O 93%"}, {"frequency_cm-1": 505, "symmetry": "Ag", "relative_intensity": null, "raman_active": true, "kinetic_energy": "O 85%"}, {"frequency_cm-1": 522, "symmetry": "Bg", "relative_intensity": null, "raman_active": true, "kinetic_energy": "O 94%"}, {"frequency_cm-1": 557, "symmetry": "Au (∥ b)", "relative_intensity": 2, "raman_active": false, "kinetic_energy": "O 82%"}, {"frequency_cm-1": 558, "symmetry": "Ag", "relative_intensity": null, "raman_active": true, "kinetic_energy": "O 92%", "motion": "bends BO₄ groups"}, {"frequency_cm-1": 559, "symmetry": "Au (∥ b)", "relative_intensity": 0, "raman_active": false, "kinetic_energy": "O 97%", "motion": "bends BO₄ groups"}, {"frequency_cm-1": 564, "symmetry": "Bu (⊥ b)", "relative_intensity": 2, "raman_active": false, "kinetic_energy": "O 100%", "motion": "bends BO₄ groups"}, {"frequency_cm-1": 570, "symmetry": "Bg", "relative_intensity": null, "raman_active": true, "kinetic_energy": "O 93%", "motion": "bends BO₄ groups"}, {"frequency_cm-1": 656, "symmetry": "Au (∥ b)", "relative_intensity": 10, "raman_active": false, "kinetic_energy": "O 81%", "motion": "stretches Ge–O"}, {"frequency_cm-1": 658, "symmetry": "Bg", "relative_intensity": null, "raman_active": true, "kinetic_energy": "O 70%, B 26%"}, {"frequency_cm-1": 662, "symmetry": "Ag", "relative_intensity": null, "raman_active": true, "kinetic_energy": "O 84%", "motion": "stretches Ge–O"}, {"frequency_cm-1": 676, "symmetry": "Bu (⊥ b)", "relative_intensity": 17, "raman_active": false, "kinetic_energy": "O 76%", "motion": "stretches Ge–O"}, {"frequency_cm-1": 690, "symmetry": "Au (∥ b)", "relative_intensity": 3, "raman_active": false, "kinetic_energy": "B 63%, O 36%", "motion": "bends BO₄ groups"}, {"frequency_cm-1": 718, "symmetry": "Bu (⊥ b)", "relative_intensity": 47, "raman_active": false, "kinetic_energy": "B 65%, O 33%"}, {"frequency_cm-1": 732, "symmetry": "Ag", "relative_intensity": null, "raman_active": true, "kinetic_energy": "B 53%, O 45%", "motion": "bends BO₄ groups"}, {"frequency_cm-1": 745, "symmetry": "Bu (⊥ b)", "relative_intensity": 9, "raman_active": false, "kinetic_energy": "O 90%", "motion": "bends BO₄ groups"}, {"frequency_cm-1": 745, "symmetry": "Bg", "relative_intensity": null, "raman_active": true, "kinetic_energy": "O 87%", "motion": "bends BO₄ groups"}, {"frequency_cm-1": 749, "symmetry": "Au (∥ b)", "relative_intensity": 12, "raman_active": false, "kinetic_energy": "O 62%, B 34%", "motion": "bends BO₄ groups"}, {"frequency_cm-1": 757, "symmetry": "Ag", "relative_intensity": null, "raman_active": true, "kinetic_energy": "O 77%", "motion": "bends BO₄ groups"}, {"frequency_cm-1": 761, "symmetry": "Au (∥ b)", "relative_intensity": 4, "raman_active": false, "kinetic_energy": "O 90%"}, {"frequency_cm-1": 763, "symmetry": "Ag", "relative_intensity": null, "raman_active": true, "kinetic_energy": "O 72%, B 21%", "motion": "bends BO₄ groups"}, {"frequency_cm-1": 766, "symmetry": "Bu (⊥ b)", "relative_intensity": 4, "raman_active": false, "kinetic_energy": "O 81%", "motion": "bends BO₄ groups"}, {"frequency_cm-1": 776, "symmetry": "Bg", "relative_intensity": null, "raman_active": true, "kinetic_energy": "O 82%", "motion": "bends BO₄ groups"}, {"frequency_cm-1": 781, "symmetry": "Au (∥ b)", "relative_intensity": 36, "raman_active": false, "kinetic_energy": "O 81%", "motion": "stretches Ge–O"}, {"frequency_cm-1": 784, "symmetry": "Bu (⊥ b)", "relative_intensity": 22, "raman_active": false, "kinetic_energy": "O 78%", "motion": "stretches Ge–O"}, {"frequency_cm-1": 789, "symmetry": "Bg", "relative_intensity": null, "raman_active": true, "kinetic_energy": "O 66%, B 27%", "motion": "stretches Ge–O"}, {"frequency_cm-1": 832, "symmetry": "Ag", "relative_intensity": null, "raman_active": true, "kinetic_energy": "O 86%", "motion": "stretches Ge–O"}, {"frequency_cm-1": 843, "symmetry": "Bg", "relative_intensity": null, "raman_active": true, "kinetic_energy": "O 80%", "motion": "stretches Ge–O"}, {"frequency_cm-1": 876, "symmetry": "Ag", "relative_intensity": null, "raman_active": true, "kinetic_energy": "B 68%, O 31%", "motion": "stretches B–O antisymmetrically"}, {"frequency_cm-1": 907, "symmetry": "Bg", "relative_intensity": null, "raman_active": true, "kinetic_energy": "B 72%, O 26%", "motion": "stretches B–O antisymmetrically"}, {"frequency_cm-1": 913, "symmetry": "Bu (⊥ b)", "relative_intensity": 25, "raman_active": false, "kinetic_energy": "O 84%", "motion": "stretches B–O"}, {"frequency_cm-1": 919, "symmetry": "Ag", "relative_intensity": null, "raman_active": true, "kinetic_energy": "O 92%", "motion": "stretches B–O"}, {"frequency_cm-1": 941, "symmetry": "Au (∥ b)", "relative_intensity": 15, "raman_active": false, "kinetic_energy": "O 86%", "motion": "stretches B–O"}, {"frequency_cm-1": 948, "symmetry": "Bg", "relative_intensity": null, "raman_active": true, "kinetic_energy": "O 81%, B 16%", "motion": "stretches B–O"}, {"frequency_cm-1": 960, "symmetry": "Au (∥ b)", "relative_intensity": 44, "raman_active": false, "kinetic_energy": "B 55%, O 43%", "motion": "stretches B–O antisymmetrically"}, {"frequency_cm-1": 983, "symmetry": "Bu (⊥ b)", "relative_intensity": 3, "raman_active": false, "kinetic_energy": "B 56%, O 43%", "motion": "stretches B–O antisymmetrically"}, {"frequency_cm-1": 1107, "symmetry": "Au (∥ b)", "relative_intensity": 0, "raman_active": false, "kinetic_energy": "B 71%, O 29%", "motion": "stretches B–O antisymmetrically"}, {"frequency_cm-1": 1109, "symmetry": "Ag", "relative_intensity": null, "raman_active": true, "kinetic_energy": "B 71%, O 29%", "motion": "stretches B–O antisymmetrically"}, {"frequency_cm-1": 1112, "symmetry": "Bg", "relative_intensity": null, "raman_active": true, "kinetic_energy": "B 72%, O 28%", "motion": "stretches B–O antisymmetrically"}, {"frequency_cm-1": 1112, "symmetry": "Bu (⊥ b)", "relative_intensity": 100, "raman_active": false, "kinetic_energy": "B 73%, O 27%", "motion": "stretches B–O antisymmetrically"}]}, "ground_state": {"method": "r²SCAN", "program": "our DFT code", "energy_above_hull_meV_per_atom": 2, "magnetic_order_without_4f_moments": "none"}, "notes_on_the_results": {"notes": ["The Born charges, as means over directions and each element's atoms, are 3.94 for Nd, 3.47 for Ge, 2.57 for B and −2.00 for O. A line's dipole needn't follow from the mean Born charges, since their principal values run from −2.84 to −1.10 for O."]}, "run_times": {"this_property": ["Our DFT code, r²SCAN DFPT Γ-point phonons, permittivity and Born charges with their ground state (32 atoms, 30 k-points, 48-point k-mesh for the field's response in a reduced basis): 24 min on 16 vCPUs (Intel Xeon)."]}}